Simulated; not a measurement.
{"formula": "AsP", "space_group": "C2/m", "property": "point defect", "of": {"defect": "C on P's site"}, "method": {"name": "r²SCAN+rVV10 supercell at one k-point, searched from several starting structures in PBEsol, corrected for its size, and set against HSE06's band edges", "program": "VASP 6.6.1, with our DFT code for the band edges and the permittivity, and pydefect 0.10.1 for the correction", "known_error": "Twenty-four acceptors' levels were 0.26 eV from measured ones on average, and mostly too deep; formation energies were 0.5 eV off for Schottky and Frenkel pairs, nearly all in halides, and a like calculation of neutral oxygen vacancies was 0.8 eV off; those tests had no host whose gap r²SCAN closes."}, "notes": ["Charges from +1 to −3 were calculated, in a supercell of 48 atoms whose images lie 11.0 Å apart. There, at one mean-value k-point, away from Γ, VASP relaxed 13 defect structures with PBEsol, and then, with r²SCAN+rVV10, the best at each charge that the defect held. A relaxation stops, often at its first step in the second functional, once it is predicted to gain under 4 meV more in the first or 8 meV in the second, and that gain is counted. One that runs out of steps may have up to 50 meV left. The size correction (after Kumagai and Oba) uses a static permittivity of 5.8 to 10.9 by axis, from our DFT code's perturbation theory with r²SCAN. That functional gives this crystal next to no gap, so the permittivity is a rough one, from a coarse k-mesh that avoids the points of high symmetry, and with the response to a field in HSE06."], "caution": "Some of these results are doubtful; see the notes after them.", "values": {"host_band_gap_eV": 0.27, "stable_charges": [1, -1], "further_charges_may_be_stable": true, "transition_levels": [{"charges": "+1/-1", "above_valence_band_eV": 0.21, "below_conduction_band_eV": 0.06}], "formation_energy_with_fermi_level_at_valence_band_top_eV": {"+1": 2.11, "-1": 2.52}, "formation_energy_with_fermi_level_in_mid_gap_eV": 2.24, "growth_for_these_energies": {"favours_the_defect": "most", "chemical_potentials_from_elements_at_0_K_eV": {"C": 0.0, "P": 0.0}, "in_equilibrium_with": ["the phases into which the crystal would decompose, in its place", "elemental C", "elemental P"]}}, "structure": {"cell": {"a": 10.958, "b": 3.417, "c": 5.94, "beta": 122.3}, "sites": [["As", "4i", 0.1722, 0, 0.338], ["P", "4i", 0.3127, 0, 0.143]], "relaxed_in": "r²SCAN+rVV10", "starting_structure": "a calculated one from the Alexandria database"}, "ground_state": {"method": "r²SCAN+rVV10", "program": "our DFT code", "energy_above_hull_meV_per_atom": 56, "magnetic_order": "none"}, "notes_on_the_results": {"notes": ["Aligned by the mean electrostatic potential, HSE06's valence-band top lies 0.17 eV below r²SCAN+rVV10's, and its conduction-band bottom 0.20 eV above r²SCAN+rVV10's, whose bands overlap by 0.10 eV with the supercell's settings. Since its bands meet or nearly do, r²SCAN+rVV10's edges needn't be the same states as HSE06's, so whatever rests on them is rough. Unless it is said below, a deep level stays put while those edges move, so its depth changes by that edge's shift.", "The level (+1/−1) takes more than one electron at once, but there the charge 0 lies 0.01 eV higher by a hydrogen-like estimate, so near that a negative U isn't shown.", "At a charge of −1, it has 2 P at 1.80 Å and 1 As at 1.99 Å, where P had 2 P at 2.28 Å and 1 As at 2.37 Å, and lies 0.7 Å off the site. At a charge of +1, it has 2 P at 1.80 Å and 1 As at 1.99 Å, where P had 2 P at 2.28 Å and 1 As at 2.37 Å, and lies 0.7 Å off the site.", "These energies put the crystal 56 meV per atom above its competing phases of other formulas, so it is taken as level with them, which narrows the chemical potentials' range or fixes them.", "No growth is in equilibrium with so unstable a crystal. Its own atoms' chemical potentials are on average 0.06 eV higher than those that are used, and one element's may be many times that, which would shift the formation energies, but not the levels.", "The level (+1/−1) lies so near the conduction-band bottom that the charge −1 may not be stable. Only the nearest neighbours are listed, so longer bonds may be left out.", "The remaining notes are on the crystal's structure and ground state.", "Another structure of this formula, one from the Materials Project in space group C2/m too but with its atoms arranged differently, lies 31 meV per atom below the crystal.", "The ground state's bands, in r²SCAN+rVV10, touch or overlap only slightly, and that functional can close a real gap."]}, "run_times": {"this_property": ["Our DFT code, r²SCAN single point, 2 runs (4 atoms): 4 s (108 k-points) and 8 s (384 k-points) on 4 vCPUs (AMD EPYC).", "Our DFT code, r²SCAN single point (4 atoms, 2,304 k-points): 10 s on 16 vCPUs (AMD EPYC).", "Our DFT code, r²SCAN single point with band energies, 2 runs (4 atoms, 560 k-points): 8 s (bands at 614 k-points) and 15 s (bands at 2,242 k-points) on 16 vCPUs (AMD EPYC).", "Our DFT code, r²SCAN single point with band energies, 3 runs (4 atoms): from 7 s (225 k-points, bands at 4 k-points) to 11 s (560 k-points, bands at 30 k-points) on 4 vCPUs, summing to 27 s.", "Our DFT code, HSE06 single point with band energies, 4 runs (4 atoms, 189 k-points): from 63 s (bands at 5 k-points) to 99 s (bands at 11 k-points) on 16 vCPUs (Intel Xeon), summing to 5.5 min.", "Our DFT code, r²SCAN DFPT permittivity and Born charges with their ground state (4 atoms, 108 k-points): 3.5 min on 4 vCPUs (Intel Xeon).", "Our DFT code, HSE06 DFPT permittivity and Born charges with their ground state (4 atoms, 108 k-points): 27 min on 16 vCPUs (Intel Xeon).", "Our DFT code, r²SCAN DFPT Γ-point phonons with their ground state (4 atoms, 108 k-points): 15 s on 16 vCPUs (Intel Xeon).", "pydefect, finite-size charge corrections, 13 runs: 2 to 3 s each on 4 vCPUs (AMD EPYC), summing to 27 s.", "Its runs, timed or not, include those on the perfect crystal, and any on an element, but not those behind its hull of competing phases."]}}